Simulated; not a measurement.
{"formula": "TlFe2S3", "space_group": "P2_1/m", "property": "surface energy and band edges", "of": {"face": "(0 0 1)", "termination": "S, with Tl at 0.35 Å beneath it as cut"}, "method": {"name": "r²SCAN on a slab", "program": "dft"}, "notes": ["The cut breaks 15.3 Tl–S (3.32 to 3.43 Å) bonds per nm², for the two new faces together.", "The slab is bare and stoichiometric. A learned potential (PET-OMat) chose its cut and starting positions, from which r²SCAN relaxed it.", "The values leave out spin–orbit coupling.", "The remaining notes are on the crystal's structure and ground state.", "r²SCAN can choose the wrong magnetic order, or give one to a crystal that really has none."], "caution": "Some of these results are doubtful; see the notes after them.", "structure": {"cell": {"a": 7.185, "b": 5.47, "c": 7.228, "beta": 102.86}, "sites": [["Tl", "2e", 0.1711, 0.25, 0.3473], ["Fe", "4f", 0.364, 0.5001, 0.8424], ["S", "2e", 0.1162, 0.25, 0.7911], ["S", "2e", 0.6298, 0.25, 0.8993], ["S", "2e", 0.6311, 0.25, 0.3967]], "relaxed_in": "r²SCAN", "starting_structure": "a measured one from the Crystallography Open Database", "slab": {"atoms": 48, "thickness_A": 14.1, "surface_cell": {"a": 5.47, "b": 14.37, "gamma": 90.0}}}, "values": {"surface_energy_J_per_m2": null, "ionisation_energy_eV": null, "electron_affinity_eV": null}, "ground_state": {"method": "r²SCAN", "program": "dft", "energy_above_hull_meV_per_atom": 0, "magnetic_order": "antiferromagnetic"}, "notes_on_the_results": {"notes": ["More than 3.5 Å below the face, neighbouring atoms move 0.8 Å against each other as the slab relaxes, so it may no longer be a piece of this crystal. So its figures are unreliable, and none is given as a value.", "The remaining notes are on the crystal's structure and ground state.", "The crystal's relaxation began in space group Cmcm with 12 atoms in the primitive cell, and didn't keep that symmetry.", "Without a U, the gap in r²SCAN of a compound with moments on an open d shell can be several times too narrow."], "on_the_method": {"known_error": "None applies, since it gives no value."}}, "run_times": {"this_property": ["The learned potential PET-OMat, first guess at the structure, which DFT may not use (24 atoms): 17 s on 4 vCPUs (AMD EPYC).", "The learned potential PET-OMat, screening and relaxations of candidate slabs, 3 runs (at most 96 atoms): from 37 s (1 face) to 6.7 min (12 faces) on 16 vCPUs (AMD EPYC), summing to 8.8 min.", "r²SCAN relaxation in a fixed cell, 5 runs (spin-polarised, cell with vacuum): from 30 s (24 atoms, 9 k-points, 6 steps) to 68 s (48 atoms, 6 k-points, 10 steps) on 16 vCPUs (AMD EPYC), summing to 3.8 min.", "r²SCAN single point, 9 runs (spin-polarised): from 10 s (24 atoms, 24 k-points) to 58 s (72 atoms, 8 k-points, cell with vacuum) on 16 vCPUs (AMD EPYC), summing to 4.0 min.", "r²SCAN single point (24 atoms, 6 k-points, spin-polarised, cell with vacuum): 29 s on 4 vCPUs (AMD EPYC).", "r²SCAN single point with band energies, 2 runs (spin-polarised, cell with vacuum): 98 s (72 atoms, 8 k-points, bands at 18 k-points) and 2.0 min (48 atoms, 12 k-points, bands at 22 k-points) on 16 vCPUs (AMD EPYC).", "r²SCAN single point with band energies (24 atoms, 12 k-points, bands at 1 k-point, spin-polarised): 18 s on 4 vCPUs (AMD EPYC).", "HSE06 single point with band energies (24 atoms, 12 k-points, bands at 3 k-points, spin-polarised): 55 s on 16 vCPUs (AMD EPYC).", "HSE06 single point, 2 runs (spin-polarised, cell with vacuum): 83 s (24 atoms, 6 k-points) and 2.1 min (48 atoms, 3 k-points) on 16 vCPUs (AMD EPYC).", "Together these used 6.6 vCPU-hours.", "These runs were for 3 cuts of its faces together."]}}